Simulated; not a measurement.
{"formula": "VN", "space_group": "Fm-3m", "property": "relaxed structure and ground state", "method": {"name": "vdW-DF-cx", "program": "VASP 6.6.1", "in_general": "The crystal is relaxed with density functional theory in VASP, a plane-wave PAW code, using vdW-DF-cx, a nonlocal van der Waals functional, with spin. DFT starts from a learned potential's guess (PET-MAD or PET-OMat) where that lies near the starting structure, and from the starting structure too where the guess goes far. A few collinear magnetic orders are tried wherever a moment survives, and the relaxation keeps the starting symmetry unless such an order lowers it. All this is at 0 K, for perfectly ordered crystals, without zero-point energy, spin–orbit coupling or a Hubbard U. VASP gives the energies, forces and stresses, and our own optimiser moves the atoms and the cell, with the stress corrected for the finite cutoff."}, "values": {"volume_Å3_per_atom": 8.51, "density_g_per_cm3": 6.33, "formation_energy_eV_per_atom": -1.209, "band_gap_eV": 0.0, "magnetic_order": "none"}, "structure": {"cell": {"a": 4.084}, "sites": [["V", "4a", 0, 0, 0], ["N", "4b", 0.5, 0.5, 0.5]], "relaxed_in": "vdW-DF-cx", "starting_structure": "a measured one from the Crystallography Open Database", "before_relaxation": {"space_group": "Fm-3m", "cell": {"a": 4.133}, "sites": [["V", "4a", 0, 0, 0], ["N", "4b", 0.5, 0.5, 0.5]]}}, "measured": ["Measured at an unlisted temperature: a = 4.133 Å (Sharygin et al., Minerals, 2020; COD 1557477). The relaxed volume is 3.5% smaller."], "notes_on_the_results": {"notes": ["Relaxed VN: space group Fm-3m, 2 atoms in the primitive cell, 8.51 Å³ per atom, 6.33 g/cm³", "Neighbours: V has 6 N at 2.04 Å and 12 V at 2.89 Å [VN₆ octahedron]. N has 6 V at 2.04 Å.", "Formation energy: −1.209 eV per atom, from bcc V (space group Im-3m) and N₂ molecules.", "Magnetism: no moments. No lower state came from starting with parallel or opposed spins.", "Band gap (vdW-DF-cx): none, so it is a metal. The density of states at the Fermi level, averaged over about 0.1 eV, is 0.83 per eV per atom."]}, "run_times": {"this_calculation": ["VASP, vdW-DF-cx single point, 8 runs (light settings): from 11 s (2 atoms, 13×13×13 k-mesh) to 46 s (4 atoms, 1,372 k-points, spin-polarised) on 16 vCPUs, summing to 3.1 min.", "The learned potential PET-OMat, finite-difference Hessian to precondition DFT's relaxation, 2 runs (2 atoms): 6 to 8 s each on 4 vCPUs (AMD EPYC).", "VASP, vdW-DF-cx relaxation, 2 runs (2 atoms, 3 steps): 40 s (14×14×14 k-mesh) and 50 s (18×18×18 k-mesh) on 16 vCPUs (AMD EPYC).", "VASP, vdW-DF-cx single point with band energies (2 atoms, 14×14×14 k-mesh, bands at 199 k-points): 26 s on 16 vCPUs (Intel Xeon).", "Together these used 81 vCPU-minutes."]}}